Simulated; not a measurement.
{"formula": "LiLa2PtO6", "space_group": "P2_1/c", "property": "band gap", "method": {"name": "HSE06, without phonons or spin–orbit coupling", "program": "dft", "known_error": "In our one test on a magnet of a 4d or 5d metal HSE06's gap was about 2 eV wider than the measured one, and in 44 magnetic insulators of 3d metals it missed by 0.7 eV on average."}, "notes": ["The least direct gap is taken within one spin.", "HSE06's band edges were sought on its k-mesh, at points where the ground state's bands lie at or near their edges, and where its own levels pointed to a narrower gap. So a place that symmetry doesn't fix is usually taken from those bands, and is only rough.", "HSE06 with spin–orbit coupling isn't set up here for magnets.", "Spin–orbit coupling, which is left out, may change this gap.", "Coordinates of k are in the reciprocal axes of the conventional cell.", "The remaining notes are on the crystal's structure and ground state.", "Without a U, r²SCAN can turn an insulating oxide or halide with moments into a metal.", "The magnetic orders were compared without spin–orbit coupling, which is strong on Pt, and can change which is lowest.", "r²SCAN can give a metal moments that are too large, or that the real one lacks, and can choose the wrong order."], "caution": "Some of these results are doubtful; see the notes after them.", "structure": {"cell": {"a": 5.55, "b": 5.688, "c": 9.571, "beta": 125.03}, "sites": [["Li", "2a", 0, 0, 0], ["La", "4e", 0.2373, 0.0518, 0.7481], ["Pt", "2d", 0.5, 0, 0.5], ["O", "4e", 0.1667, 0.2002, 0.4554], ["O", "4e", 0.2636, 0.7152, 0.4586], ["O", "4e", 0.3331, 0.0187, 0.2543]], "relaxed_in": "r²SCAN", "starting_structure": "a calculated one from the Alexandria database"}, "values": {"band_gap_eV": 0.88, "gap_type": "indirect", "valence_top_at": "near k = (0.48, 0.29, −0.21)", "conduction_bottom_at": "Γ", "least_direct_gap_eV": 0.97, "least_direct_gap_at": "near k = (0.33, 0, −0.16)", "band_gap_with_spin_orbit_eV": null, "sizes_of_the_largest_moments_within_atomic_spheres_μB": {"Pt": 0.36, "O": 0.11}}, "ground_state": {"method": "r²SCAN", "program": "dft", "energy_above_hull_meV_per_atom": 0, "band_gap_eV": 0.0, "band_gap_with_spin_orbit_eV": 0.0, "magnetic_order": "ferromagnetic", "kind_of_order_is_decided_in_this_method": false}, "notes_on_the_results": {"notes": ["Both edges belong to the minority spin.", "HSE06 can hold up moments and open a false gap in a compound of a 4d or 5d metal that is really a metal, as many ruthenates and molybdates are.", "The structure was relaxed as a metal's, since r²SCAN leaves it no gap.", "The remaining notes are on the crystal's structure and ground state.", "The magnetic order is undecided, since the lowest states are too close to rank with confidence."]}, "run_times": {"this_property": ["HSE06 single point with band energies, 3 runs (20 atoms, 75 k-points, spin-polarised): from 1.9 min to 2.9 min (both of those: bands at 15 k-points) on 16 vCPUs, summing to 7.4 min.", "PBEsol+U single point, 6 runs (20 atoms, 12 k-points, spin-polarised): 9 to 20 s each on 4 vCPUs, summing to 76 s.", "PBEsol+U search for the lowest filling of the orbitals (20 atoms, 12 k-points, spin-polarised, light settings): 28 s on 4 vCPUs (Intel Xeon).", "Together these used 2.1 vCPU-hours."]}}